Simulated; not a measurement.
{"formula": "Li3Zn(CO3)(PO4)", "space_group": "P2_1", "property": "band gap", "method": {"name": "HSE06, without phonons or spin–orbit coupling, but for the values that name the coupling", "program": "dft"}, "notes": ["HSE06's band edges were sought on its k-mesh, at points where the ground state's bands lie at or near their edges, and where its own levels pointed to a narrower gap. So a place that symmetry doesn't fix is usually taken from those bands, and is only rough.", "Coordinates of k are in the reciprocal axes of the conventional cell."], "caution": "The crystal's structure or ground state is in some doubt; see the notes after the results.", "structure": {"cell": {"a": 4.987, "b": 6.393, "c": 8.31, "beta": 91.27}, "sites": [["Li", "2a", 0.0392, 0, 0.0027], ["Li", "2a", 0.4165, 0.7045, 0.8171], ["Li", "2a", 0.4469, 0.8778, 0.4707], ["Zn", "2a", 0.0441, 0.2263, 0.7169], ["C", "2a", 0.4674, 0.7174, 0.1249], ["P", "2a", 0.0399, 0.2281, 0.3362], ["O", "2a", 0.0476, 0.9178, 0.7667], ["O", "2a", 0.0756, 0.5412, 0.7617], ["O", "2a", 0.1037, 0.7441, 0.5013], ["O", "2a", 0.2147, 0.7332, 0.088], ["O", "2a", 0.3435, 0.2077, 0.3658], ["O", "2a", 0.3646, 0.1916, 0.9872], ["O", "2a", 0.4552, 0.2295, 0.7268]], "relaxed_in": "r²SCAN", "starting_structure": "a calculated one from the Materials Project"}, "values": {"band_gap_eV": 6.55, "gap_type": "indirect", "valence_top_at": "near k = (0, 0.47, 0.5)", "conduction_bottom_at": "Γ", "least_direct_gap_eV": 6.98, "least_direct_gap_at": "Γ", "band_gap_with_spin_orbit_eV": 6.55}, "ground_state": {"method": "r²SCAN", "program": "dft", "energy_above_hull_meV_per_atom": 38, "band_gap_eV": 5.22, "magnetic_order": "none"}, "notes_on_the_results": {"notes": ["Spin–orbit coupling doesn't change the gap in r²SCAN on this structure, and so is taken not to change HSE06's.", "The remaining notes are on the crystal's structure and ground state.", "Learned potentials relaxed some other structures of this formula and put them higher, and DFT didn't calculate them, so one may still be lower."], "on_the_method": {"known_error": "In our tests on 19 crystals other than halides to which it gave over 6 eV, HSE06 missed the measured gap, mostly an edge of absorption, by 0.65 eV on average, and was usually too narrow."}}, "run_times": {"this_property": ["HSE06 single point with band energies (26 atoms, 24 k-points, bands at 4 k-points): 48 s on 16 vCPUs (Intel Xeon).", "r²SCAN+SOC single point with band energies (26 atoms, 36 k-points, with a search for the band edges over many further k-points): 2.4 min on 16 vCPUs (Intel Xeon).", "Together these used 52 vCPU-minutes.", "Of these, the runs added for a study of the band edges with spin–orbit coupling (methods run: r²SCAN+SOC) used 39 vCPU-minutes.", "A calculation may also rest on runs that weren't added for it."]}}